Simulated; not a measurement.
{"series": "Capture at the (+2/+1) level of N_O in crystalline InGaZnO₄, with Ga and Zn ordered in rows, alone and with a neighbouring defect", "what_changes": "the neighbour", "about": "These values are gathered from the members' own records, and the series may have further members that aren't given here. A pair of members is compared in the methods that have both. The methods disagree on it if two put it in opposite orders, each by more than any stated margin, and it's otherwise too close to tell if one is within that margin. Signs are counted likewise. A percentage is null where the mean size is within the margin. Agreement between methods doesn't show that they're right.", "quantities": [{"quantity": "the level above the valence band, in eV", "methods_and_checks": ["DFT, in supercells of 120 to 224 sites, with the screened hybrid HSE06, r²SCAN with 1/ε∞ of exact exchange (DD-r²SCAN), the middle-range hybrid HISS and plain r²SCAN. Each has its own band edges and its own curves, along the line between the two charges' minima. A small v is a vacancy. HSE06's levels passed their lab check, missing 55 measured ones, mostly in Si, Ge and GaN, by 0.13 eV on average (10% of the gap), while HISS's and r²SCAN's failed it. HSE06's differences within a host missed by 0.14 eV, nearly their own mean size, its only three in oxides were about 0.4 eV too shallow, and no gate oxide or silicon nitride was checked."], "members": [{"member": "N_O–v_Ga", "note": "Its own record has further notes. In N_O–v_Ga(+2), N has left its site. In N_O–v_Ga(+1), N has left its site.", "HSE06": 2.03, "DD-r²SCAN": 2.45, "HISS": 2.49, "r²SCAN": 1.05}, {"member": "N_O–v_In", "note": "Its own record has further notes. In N_O–v_In(+2), N has left its site. In N_O–v_In(+1), N has left its site.", "HSE06": 2.23, "DD-r²SCAN": 2.62, "HISS": 2.7, "r²SCAN": 1.18}, {"member": "Al_Zn–N_O", "note": "It lies on site 3 of O's 4 kinds (2 Ga and 2 Zn at a mean 2.03 Å in the crystal). +2 is never the stable charge. Its own record has further notes. It's outside the gap in r²SCAN.", "DD-r²SCAN": 0.85, "HISS": 1.0, "r²SCAN": -0.66}, {"member": "N_O–Sn_In", "note": "It lies on site 1 of In's 2 kinds (6 O at a mean 2.19 Å in the crystal) and site 4 of O's 4 kinds (3 In and 1 Zn at a mean 2.12 Å in the crystal). +2 is never the stable charge. Its own record has further notes. It's outside the gap in r²SCAN.", "HSE06": 0.38, "DD-r²SCAN": 0.99, "r²SCAN": -0.36}, {"member": "N_O–W_In", "note": "It lies on site 1 of In's 2 kinds (6 O at a mean 2.19 Å in the crystal) and site 2 of O's 4 kinds (1 Ga and 3 In at a mean 2.15 Å in the crystal).", "HSE06": 2.47, "DD-r²SCAN": 2.93, "HISS": 2.87, "r²SCAN": 1.65}]}, {"quantity": "the mean of the two charges' relaxation energies, in eV", "methods_and_checks": ["DFT, in supercells of 120 to 224 sites, with the screened hybrid HSE06, r²SCAN with 1/ε∞ of exact exchange (DD-r²SCAN), the middle-range hybrid HISS and plain r²SCAN. Each has its own band edges and its own curves, along the line between the two charges' minima. A small v is a vacancy. These missed their lab check: 20 in HSE06, mostly in GaN, were too large by 0.17 eV on average (53% of their mean), as an offset and not a factor, though changes within a host were good to 28%."], "members": [{"member": "N_O–v_Ga", "note": "Its own record has further notes. In N_O–v_Ga(+2), N has left its site. In N_O–v_Ga(+1), N has left its site. HSE06's and r²SCAN's rest on an extended curve.", "HSE06": 1.51, "DD-r²SCAN": 1.6, "HISS": 1.68, "r²SCAN": 1.2}, {"member": "N_O–v_In", "note": "Its own record has further notes. In N_O–v_In(+2), N has left its site. In N_O–v_In(+1), N has left its site. HSE06's and r²SCAN's rest on an extended curve.", "HSE06": 1.59, "DD-r²SCAN": 1.69, "HISS": 1.77, "r²SCAN": 1.36}, {"member": "Al_Zn–N_O", "note": "It lies on site 3 of O's 4 kinds (2 Ga and 2 Zn at a mean 2.03 Å in the crystal). +2 is never the stable charge. Its own record has further notes. HSE06's, DD-r²SCAN's, HISS's and r²SCAN's rest on an extended curve. In r²SCAN the relaxation energy of Al_Zn–N_O(+2) is from a calculated point that the curves leave out, where the carrier has partly spread.", "HSE06": 2.96, "DD-r²SCAN": 3.37, "HISS": 3.69}, {"member": "N_O–Sn_In", "note": "It lies on site 1 of In's 2 kinds (6 O at a mean 2.19 Å in the crystal) and site 4 of O's 4 kinds (3 In and 1 Zn at a mean 2.12 Å in the crystal). +2 is never the stable charge. Its own record has further notes. r²SCAN's rests on an extended curve.", "HSE06": 0.91, "DD-r²SCAN": 1.07, "HISS": 1.2}, {"member": "N_O–W_In", "note": "It lies on site 1 of In's 2 kinds (6 O at a mean 2.19 Å in the crystal) and site 2 of O's 4 kinds (1 Ga and 3 In at a mean 2.15 Å in the crystal). r²SCAN's rests on an extended curve.", "HSE06": 0.94, "DD-r²SCAN": 1.02, "HISS": 1.07}]}, {"quantity": "the classical barrier to capturing an electron, in eV, where the level is in the gap and the curves give one under 2.5", "methods_and_checks": ["DFT, in supercells of 120 to 224 sites, with the screened hybrid HSE06, r²SCAN with 1/ε∞ of exact exchange (DD-r²SCAN), the middle-range hybrid HISS and plain r²SCAN. Each has its own band edges and its own curves, along the line between the two charges' minima. A small v is a vacancy. These missed their lab check: half of 16 in HSE06 were 0.12 to 2.3 eV where the measured activation energy is under 0.09, so a high one doesn't show that the real capture is slow."], "members": [{"member": "N_O–v_Ga", "note": "Its own record has further notes. In N_O–v_Ga(+2), N has left its site. In N_O–v_Ga(+1), N has left its site. HSE06's and r²SCAN's rest on an extended curve.", "HSE06": 0.05, "DD-r²SCAN": 0.0, "HISS": 0.0, "r²SCAN": 0.06}, {"member": "N_O–v_In", "note": "Its own record has further notes. In N_O–v_In(+2), N has left its site. In N_O–v_In(+1), N has left its site. r²SCAN's rests on an extended curve.", "DD-r²SCAN": 0.01, "HISS": 0.02}, {"member": "Al_Zn–N_O", "note": "It lies on site 3 of O's 4 kinds (2 Ga and 2 Zn at a mean 2.03 Å in the crystal). +2 is never the stable charge. Its own record has further notes. DD-r²SCAN's and HISS's rest on an extended curve."}, {"member": "N_O–Sn_In", "note": "It lies on site 1 of In's 2 kinds (6 O at a mean 2.19 Å in the crystal) and site 4 of O's 4 kinds (3 In and 1 Zn at a mean 2.12 Å in the crystal). +2 is never the stable charge. Its own record has further notes. HSE06's, DD-r²SCAN's and HISS's rest on an extended curve."}, {"member": "N_O–W_In", "note": "It lies on site 1 of In's 2 kinds (6 O at a mean 2.19 Å in the crystal) and site 2 of O's 4 kinds (1 Ga and 3 In at a mean 2.15 Å in the crystal). DD-r²SCAN's and r²SCAN's rest on an extended curve.", "HSE06": 0.04, "DD-r²SCAN": 0.01, "HISS": 0.0}]}, {"quantity": "the classical barrier to capturing a hole, in eV, where the level is in the gap and the curves give one under 2.5", "methods_and_checks": ["DFT, in supercells of 120 to 224 sites, with the screened hybrid HSE06, r²SCAN with 1/ε∞ of exact exchange (DD-r²SCAN), the middle-range hybrid HISS and plain r²SCAN. Each has its own band edges and its own curves, along the line between the two charges' minima. A small v is a vacancy. These missed their lab check: half of 16 in HSE06 were 0.12 to 2.3 eV where the measured activation energy is under 0.09, so a high one doesn't show that the real capture is slow."], "members": [{"member": "N_O–v_Ga", "note": "Its own record has further notes. In N_O–v_Ga(+2), N has left its site. In N_O–v_Ga(+1), N has left its site.", "HSE06": 0.07, "r²SCAN": 0.0}, {"member": "N_O–v_In", "note": "Its own record has further notes. In N_O–v_In(+2), N has left its site. In N_O–v_In(+1), N has left its site.", "HSE06": 0.07, "r²SCAN": 0.01}, {"member": "Al_Zn–N_O", "note": "It lies on site 3 of O's 4 kinds (2 Ga and 2 Zn at a mean 2.03 Å in the crystal). +2 is never the stable charge. Its own record has further notes."}, {"member": "N_O–Sn_In", "note": "It lies on site 1 of In's 2 kinds (6 O at a mean 2.19 Å in the crystal) and site 4 of O's 4 kinds (3 In and 1 Zn at a mean 2.12 Å in the crystal). +2 is never the stable charge. Its own record has further notes. DD-r²SCAN's rests on an extended curve.", "HSE06": 0.07, "DD-r²SCAN": 0.0, "HISS": 0.0}, {"member": "N_O–W_In", "note": "It lies on site 1 of In's 2 kinds (6 O at a mean 2.19 Å in the crystal) and site 2 of O's 4 kinds (1 Ga and 3 In at a mean 2.15 Å in the crystal)."}]}]}